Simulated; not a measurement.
{"material": "Fm-3m ScAs(100) on Pm-3m AuZn(111)", "family": "joints between two conductors", "design": {"substrate": "AuZn", "film": "ScAs", "fit": 1}, "method": "One abrupt interface between two stoichiometric slabs in vacuum, at 0 K, with the film strained to the substrate. Indices are on the axes of each space group's standard setting. Each crystal was relaxed beforehand in r²SCAN+rVV10 in VASP. The learned potential PET-MAD ranked its faces and endings, and with D3 chose the arrangement, and but for magnetic metals and some other magnets set the film's thinning and inner displacements and each slab's far face, which DFT holds as they are. r²SCAN+rVV10 in our DFT code (PAW, 480 eV, dipole correction) relaxed up to 6 Å on each side of the interface, and the same atoms of each slab alone, for up to three pairs of endings. The values are those of the pair with the highest work of separation less the cost of its two cuts, which is the potential's less what the bare slabs gain in DFT.", "check_against_measurements": {"summary": "The works were compared with published values for 30 pairs. The 6 pairs of solid elements, whose values rest on estimated surface energies, were 0.27 J/m² off (root mean square), but the 24 of a metal on a carbide, nitride or boride, mostly measured as liquid drops and then raised by 28% (the median by which the solid metals' calculated surface energies exceed their liquids' measured surface tensions), were 1.3 J/m² too high on average, and their differences hardly beat predicting none (1.15 against 1.26 J/m²). The work functions of 41 faces, nearly all of elements, were 0.31 eV off, and 0.11 eV too low on average. Works between other compounds, and the distance, are unchecked. About a fifth of the library was added after this comparison: most of its magnets, ordered alloys and semimetals, every crystal of over 24 atoms, and those with Pr, Nd or a noble gas.", "properties": {"work of separation": {"bar": "missed, with an error in a change of 1.18 J/m², against a bar of 0.45 and 1.44 for predicting no change", "least_change_taken_as_resolved": "1.45 J/m²"}, "contact potential": {"bar": "missed, with an error in a change of 0.41 eV, against a bar of 0.30 and 0.82 for predicting no change", "least_change_taken_as_resolved": "0.45 eV"}}}, "warnings": ["Nothing tests how far the two crystals would react in time, or whether this interface could be grown. Other faces, endings or oxygen contents can give very different values."], "caution": "Some of these results are doubtful; see the notes after them.", "substrate": {"formula": "AuZn", "space_group": "Pm-3m", "lattice_lengths_A": [3.14, 3.14, 3.14], "face": "(111)", "cells_in_the_ending": 1, "outer_planes_before_relaxing": "Zn, Au at 0.9 Å, Zn at 1.8 Å, Au at 2.7 Å", "on_the_relaxed_bare_face": "each element's outermost atom lies at a depth of 0.0 Å for Zn and 0.3 Å for Au", "bare_work_function_eV": 4.43}, "film": {"formula": "ScAs", "space_group": "Fm-3m", "lattice_lengths_A": [5.47, 5.47, 5.47], "face": "(100)", "cells_in_the_ending": 1, "outer_planes_before_relaxing": "ScAs, ScAs at 2.7 Å", "on_the_relaxed_bare_face": "each element's outermost atom lies at a depth of 0.0 Å for As and 0.2 Å for Sc", "note": "The lattice lengths are the unstrained crystal's, and the bare levels the strained film's.", "bare_work_function_eV": 4.34}, "fit": "8 cells of ScAs(100) on 7 of AuZn(111), with [01-1] along [1-21], in 119.5 Å² and 178 atoms; the film is strained by +0.4% and −0.6% in the plane and +0.2% along its normal", "values": {"work_of_separation_J_per_m2": 1.32, "shortest_distance_across_A": 2.38, "contact_potential_eV": -0.1}, "standard_errors": {}, "definitions": {"work_of_separation_J_per_m2": "The energy to part the interface into two relaxed slabs, with the film still strained.", "shortest_distance_across_A": "The shortest distance between an atom of the substrate and one of the film.", "contact_potential_eV": "The film's work function less the substrate's, on the bare faces that join."}, "search": ["the learned potential PET-MAD, with D3's dispersion, relaxed 32 placings of 2 pairs of endings, and has a work of separation of 1.61 J/m² for this one", "AuZn ends, before relaxing and in one cell of its face, in Zn, Au at 0.9 Å, Zn at 1.8 Å, Au at 2.7 Å", "ScAs ends, before relaxing and in one cell of its face, in ScAs, ScAs at 2.7 Å"], "other_endings": ["in the same DFT with AuZn ending in Au, Zn at 0.9 Å, Au at 1.8 Å, Zn at 2.7 Å, which ranks 0.12 J/m² behind: contact potential −0.28 eV and work of separation 1.44 J/m², with a bare work function of 4.62 eV for AuZn and As–Au nearest across (its joined cell's furthest atom, of Au, moved 0.34 Å)"], "bonding": "shortest distance across 2.38 Å (As–Zn, the film's atom first); contacts within 1.17 times their covalent radii and 0.7 Å of both atoms' shortest: As–Zn 5.9 per nm² at 2.38–2.62 Å, As–Au 0.8 per nm² at 2.80 Å, Sc–Zn 5.0 per nm² at 2.99–3.10 Å, Sc–Au 6.7 per nm² at 3.07–3.29 Å", "structure": {"cell_A": [[0.0, 7.691, 0.0], [-15.541, -3.846, 0.0], [0.0, 0.0, 38.4]], "symbols": "Au Zn Au Zn Au Zn Au Zn Au Zn Au Zn Au Zn Au Zn Au Zn Au Zn Au Zn Au Zn Au Zn Au Zn Au Zn Au Zn Au Zn Au Zn Au Zn Au Zn Au Zn Au Zn Au Zn Au Zn Au Zn Au Zn Au Zn Au Zn Au Zn Au Zn Au Zn Au Zn Au Zn Au Zn Au Zn Au Zn Au Zn Au Zn Au Zn Au Zn Au Zn Au Zn Au Zn Au Zn Au Zn Au Zn Au Zn Au Zn Au Zn Sc As Sc As Sc As Sc As Sc As Sc As Sc As Sc As Sc As Sc As Sc As Sc As Sc As Sc As Sc As Sc As Sc As Sc As Sc As Sc As Sc As Sc As Sc As Sc As Sc As Sc As Sc As Sc As Sc As Sc As Sc As Sc As Sc As Sc As Sc As Sc As Sc As Sc As Sc As Sc As", "substrate_atoms": 98, "positions_from_the_learned_potential_A": [[-13.32, 2.56, 6.96], [-11.1, 1.28, 7.37], [-13.32, -0.0, 8.34], [-13.33, 2.56, 9.51], [-11.11, 1.28, 10.25], [-13.32, 0.0, 11.15], [-13.32, 2.56, 12.11], [-11.1, 1.28, 13.02], [-13.32, 0.05, 13.89], [-13.32, 2.58, 14.95], [-11.06, 1.33, 15.68], [-13.33, 0.08, 16.66], [-13.32, 2.57, 17.82], [-11.05, 1.21, 18.3], [-8.88, 2.56, 6.96], [-6.66, 1.28, 7.37], [-8.88, -0.0, 8.34], [-8.89, 2.56, 9.51], [-6.67, 1.28, 10.25], [-8.88, 0.0, 11.15], [-8.88, 2.56, 12.11], [-6.66, 1.28, 13.02], [-8.87, 0.03, 13.9], [-8.86, 2.58, 14.87], [-6.58, 1.31, 15.64], [-8.88, 0.04, 16.69], [-8.79, 2.59, 17.66], [-6.58, 1.27, 18.23], [-11.1, -1.29, 6.96], [-8.88, 5.12, 7.37], [-11.1, 3.84, 8.34], [-11.11, -1.28, 9.51], [-8.89, 5.12, 10.25], [-11.1, 3.85, 11.15], [-11.1, -1.28, 12.11], [-8.88, 5.13, 13.02], [-11.12, 3.82, 13.97], [-11.11, -1.24, 14.76], [-8.96, 5.15, 15.63], [-11.12, 3.81, 16.89], [-11.15, -1.24, 17.48], [-8.93, 5.17, 18.21], [-4.44, 2.56, 6.96], [-2.22, 1.28, 7.37], [-4.44, -0.0, 8.34], [-4.45, 2.56, 9.51], [-2.23, 1.28, 10.25], [-4.44, 0.0, 11.15], [-4.44, 2.56, 12.11], [-2.22, 1.28, 13.02], [-4.42, -0.01, 13.93], [-4.4, 2.57, 14.8], [-2.13, 1.3, 15.63], [-4.44, 0.01, 16.76], [-4.35, 2.6, 17.54], [-2.18, 1.32, 18.21], [-6.66, -1.29, 6.96], [-4.44, 5.12, 7.37], [-6.66, 3.84, 8.34], [-6.67, -1.28, 9.51], [-4.45, 5.12, 10.25], [-6.66, 3.85, 11.15], [-6.66, -1.28, 12.11], [-4.44, 5.13, 13.02], [-6.68, 3.84, 13.93], [-6.7, -1.27, 14.8], [-4.53, 5.15, 15.64], [-6.66, 3.86, 16.77], [-6.75, -1.24, 17.55], [-4.5, 5.12, 18.23], [-15.54, -1.29, 6.96], [-13.32, -2.57, 7.37], [-15.54, 3.84, 8.34], [-0.01, 2.56, 9.51], [-13.33, -2.57, 10.25], [-0.0, 0.0, 11.15], [-15.54, -1.28, 12.11], [-13.32, -2.56, 13.02], [-15.52, 3.82, 13.97], [-15.51, -1.25, 14.76], [-13.3, -2.52, 15.63], [-15.51, 3.81, 16.88], [-15.51, -1.24, 17.48], [-13.34, -2.5, 18.21], [-2.22, 6.4, 6.96], [-15.54, 1.28, 7.37], [-2.22, 3.84, 8.34], [-2.23, 6.41, 9.51], [-0.0, 5.12, 10.25], [-2.22, 3.85, 11.15], [-2.22, 6.41, 12.11], [0.0, 5.13, 13.02], [-2.22, 3.87, 13.9], [-2.25, 6.42, 14.86], [-0.04, 5.18, 15.68], [-2.22, 3.9, 16.69], [-2.3, 6.44, 17.64], [-0.04, 5.07, 18.29], [-15.24, -0.71, 31.26], [-1.64, 5.05, 31.44], [-1.64, 5.06, 28.64], [-15.24, -0.71, 28.62], [-15.24, -0.72, 25.9], [-1.64, 5.05, 25.9], [-1.62, 5.06, 23.17], [-15.24, -0.71, 23.17], [-15.23, -0.75, 20.48], [-1.61, 5.04, 20.35], [-15.24, 3.14, 31.26], [-1.64, 1.21, 31.44], [-1.64, 1.21, 28.64], [-15.24, 3.13, 28.62], [-15.24, 3.13, 25.9], [-1.64, 1.21, 25.9], [-1.65, 1.21, 23.22], [-15.23, 3.13, 23.16], [-15.21, 3.13, 20.49], [-1.62, 1.21, 20.53], [-3.58, 3.14, 31.26], [-5.52, 5.05, 31.44], [-5.52, 5.06, 28.64], [-3.58, 3.13, 28.62], [-3.58, 3.13, 25.9], [-5.52, 5.05, 25.9], [-5.5, 5.06, 23.19], [-3.58, 3.14, 23.14], [-3.59, 3.12, 20.45], [-5.53, 5.05, 20.44], [-3.58, -0.71, 31.26], [-5.52, 1.21, 31.44], [-5.52, 1.21, 28.64], [-3.58, -0.71, 28.62], [-3.58, -0.72, 25.9], [-5.52, 1.21, 25.9], [-5.55, 1.21, 23.19], [-3.58, -0.71, 23.14], [-3.54, -0.72, 20.45], [-5.52, 1.21, 20.44], [-7.47, 3.14, 31.26], [-9.41, 5.05, 31.44], [-9.41, 5.06, 28.64], [-7.47, 3.13, 28.62], [-7.47, 3.13, 25.9], [-9.41, 5.05, 25.9], [-9.4, 5.06, 23.23], [-7.47, 3.13, 23.14], [-7.51, 3.13, 20.45], [-9.43, 5.05, 20.54], [-7.47, -0.71, 31.26], [-9.41, 1.21, 31.44], [-9.41, 1.21, 28.64], [-7.47, -0.71, 28.62], [-7.47, -0.72, 25.9], [-9.41, 1.21, 25.9], [-9.43, 1.21, 23.17], [-7.47, -0.71, 23.14], [-7.46, -0.72, 20.44], [-9.45, 1.19, 20.35], [-11.35, 3.14, 31.26], [-13.29, -2.64, 31.44], [-13.29, -2.64, 28.64], [-11.35, 3.13, 28.62], [-11.35, 3.13, 25.9], [-13.29, -2.64, 25.9], [-13.3, -2.63, 23.25], [-11.35, 3.13, 23.16], [-11.38, 3.13, 20.49], [-13.29, -2.64, 20.59], [-11.35, -0.71, 31.26], [-13.29, 1.21, 31.44], [-13.29, 1.21, 28.64], [-11.35, -0.71, 28.62], [-11.35, -0.72, 25.9], [-13.29, 1.21, 25.9], [-13.29, 1.21, 23.17], [-11.35, -0.71, 23.17], [-11.36, -0.75, 20.48], [-13.29, 1.16, 20.34]], "relaxed_positions_A": [[-13.32, 2.56, 6.96], [-11.1, 1.28, 7.37], [-13.32, -0.0, 8.34], [-13.33, 2.56, 9.51], [-11.11, 1.28, 10.25], [-13.32, 0.0, 11.15], [-13.32, 2.56, 12.11], [-11.1, 1.28, 13.02], [-13.33, 0.06, 13.93], [-13.33, 2.56, 15.06], [-11.05, 1.32, 15.68], [-13.33, 0.13, 16.74], [-13.32, 2.57, 17.99], [-11.01, 1.25, 18.31], [-8.88, 2.56, 6.96], [-6.66, 1.28, 7.37], [-8.88, -0.0, 8.34], [-8.89, 2.56, 9.51], [-6.67, 1.28, 10.25], [-8.88, 0.0, 11.15], [-8.88, 2.56, 12.11], [-6.66, 1.28, 13.02], [-8.88, 0.01, 13.94], [-8.85, 2.55, 14.91], [-6.55, 1.29, 15.63], [-8.89, 0.07, 16.76], [-8.77, 2.63, 17.72], [-6.55, 1.32, 18.25], [-11.1, -1.29, 6.96], [-8.88, 5.12, 7.37], [-11.1, 3.84, 8.34], [-11.11, -1.28, 9.51], [-8.89, 5.12, 10.25], [-11.1, 3.85, 11.15], [-11.1, -1.28, 12.11], [-8.88, 5.13, 13.02], [-11.14, 3.79, 14.05], [-11.14, -1.26, 14.77], [-9.0, 5.13, 15.63], [-11.15, 3.81, 17.01], [-11.17, -1.21, 17.51], [-8.96, 5.22, 18.24], [-4.44, 2.56, 6.96], [-2.22, 1.28, 7.37], [-4.44, -0.0, 8.34], [-4.45, 2.56, 9.51], [-2.23, 1.28, 10.25], [-4.44, 0.0, 11.15], [-4.44, 2.56, 12.11], [-2.22, 1.28, 13.02], [-4.43, -0.03, 13.99], [-4.37, 2.55, 14.82], [-2.11, 1.28, 15.63], [-4.45, 0.03, 16.86], [-4.31, 2.65, 17.57], [-2.14, 1.38, 18.24], [-6.66, -1.29, 6.96], [-4.44, 5.12, 7.37], [-6.66, 3.84, 8.34], [-6.67, -1.28, 9.51], [-4.45, 5.12, 10.25], [-6.66, 3.85, 11.15], [-6.66, -1.28, 12.11], [-4.44, 5.13, 13.02], [-6.67, 3.81, 13.99], [-6.74, -1.3, 14.82], [-4.56, 5.13, 15.63], [-6.66, 3.88, 16.87], [-6.79, -1.2, 17.58], [-4.54, 5.17, 18.24], [-15.54, -1.29, 6.96], [-13.32, -2.57, 7.37], [-15.54, 3.84, 8.34], [-0.01, 2.56, 9.51], [-13.33, -2.57, 10.25], [-0.0, 0.0, 11.15], [-15.54, -1.28, 12.11], [-13.32, -2.56, 13.02], [-15.52, 3.8, 14.05], [-15.51, -1.26, 14.77], [-13.33, -2.53, 15.63], [-15.49, 3.8, 17.0], [-15.48, -1.21, 17.51], [-13.33, -2.47, 18.25], [-2.22, 6.4, 6.96], [-15.54, 1.28, 7.37], [-2.22, 3.84, 8.34], [-2.23, 6.41, 9.51], [-0.0, 5.12, 10.25], [-2.22, 3.85, 11.15], [-2.22, 6.41, 12.11], [0.0, 5.13, 13.02], [-2.23, 3.85, 13.94], [-2.27, 6.38, 14.9], [-0.06, 5.16, 15.67], [-2.21, 3.93, 16.76], [-2.34, 6.49, 17.71], [-0.1, 5.11, 18.3], [-15.24, -0.66, 31.34], [-1.64, 5.1, 31.52], [-1.64, 5.1, 28.73], [-15.24, -0.67, 28.7], [-15.24, -0.67, 25.99], [-1.64, 5.1, 25.99], [-1.62, 5.1, 23.27], [-15.24, -0.67, 23.25], [-15.24, -0.71, 20.56], [-1.6, 5.08, 20.42], [-15.24, 3.18, 31.34], [-1.64, 1.25, 31.52], [-1.64, 1.26, 28.73], [-15.24, 3.18, 28.7], [-15.24, 3.18, 25.99], [-1.64, 1.25, 25.99], [-1.65, 1.26, 23.3], [-15.24, 3.17, 23.25], [-15.22, 3.17, 20.57], [-1.64, 1.24, 20.58], [-3.58, 3.18, 31.34], [-5.52, 5.1, 31.52], [-5.53, 5.1, 28.73], [-3.58, 3.18, 28.7], [-3.58, 3.18, 25.99], [-5.53, 5.1, 25.99], [-5.51, 5.1, 23.28], [-3.58, 3.17, 23.23], [-3.59, 3.16, 20.53], [-5.51, 5.09, 20.5], [-3.58, -0.66, 31.34], [-5.52, 1.25, 31.52], [-5.53, 1.26, 28.73], [-3.58, -0.67, 28.7], [-3.58, -0.67, 25.99], [-5.53, 1.25, 25.99], [-5.54, 1.25, 23.27], [-3.58, -0.67, 23.23], [-3.56, -0.68, 20.54], [-5.54, 1.24, 20.49], [-7.47, 3.18, 31.34], [-9.41, 5.1, 31.52], [-9.41, 5.1, 28.73], [-7.47, 3.18, 28.7], [-7.47, 3.18, 25.99], [-9.41, 5.1, 25.99], [-9.4, 5.1, 23.3], [-7.47, 3.17, 23.23], [-7.49, 3.17, 20.55], [-9.41, 5.09, 20.59], [-7.47, -0.66, 31.34], [-9.41, 1.25, 31.52], [-9.41, 1.26, 28.73], [-7.47, -0.67, 28.7], [-7.47, -0.67, 25.99], [-9.41, 1.25, 25.99], [-9.43, 1.25, 23.27], [-7.47, -0.67, 23.23], [-7.47, -0.69, 20.53], [-9.45, 1.24, 20.42], [-11.36, 3.18, 31.34], [-13.29, -2.59, 31.52], [-13.3, -2.59, 28.73], [-11.35, 3.18, 28.7], [-11.35, 3.18, 25.99], [-13.3, -2.59, 25.99], [-13.3, -2.59, 23.32], [-11.35, 3.17, 23.25], [-11.37, 3.18, 20.58], [-13.3, -2.6, 20.63], [-11.36, -0.66, 31.34], [-13.29, 1.25, 31.52], [-13.3, 1.26, 28.73], [-11.35, -0.67, 28.7], [-11.35, -0.67, 25.99], [-13.3, 1.25, 25.99], [-13.3, 1.26, 23.27], [-11.35, -0.67, 23.25], [-11.36, -0.71, 20.56], [-13.29, 1.22, 20.45]], "largest_force_eV_per_A": 0.026}, "notes_on_the_results": {"warnings": ["ScAs has few states at its Fermi level, which its faces, strain or doping can therefore move, and it's calculated without spin–orbit coupling.", "Alone, the slab of AuZn has rearranged, moving an atom of Zn by 1.5 Å. Its bare levels are that slab's, and the work is measured against it."]}, "run_times": ["structure search with the learned potential PET-MAD and D3 (178 atoms): 231 s on 16 vCPUs (AMD EPYC).", "r²SCAN+rVV10 relaxation of a slab in our DFT code, 5 runs (80 to 178 atoms): 124 to 1,241 s each on 16 vCPUs (Intel Xeon).", "r²SCAN+rVV10 single point of a slab in our DFT code, 2 runs (178 atoms): 380 to 395 s each on 60 vCPUs (AMD EPYC).", "r²SCAN+rVV10 single point of a slab in our DFT code, 3 runs (80 to 98 atoms): 175 to 304 s each on 16 vCPUs (Intel Xeon)."]}